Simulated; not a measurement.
{"step": "Si–H + H in a bond of the channel → bare Si + H₂, in a cell of charge −1", "site": "a dangling bond on Si, backed by three Si", "place": "0.7 Å into the Si from interface 2, Si(001) under SiO₂", "stack": "SiO₂ on Si(001)", "series": ["H that takes the H off one passivated site (at H137, a dangling bond on Si, backed by three Si) in a stack of SiO₂ on Si(001), by that H", "the step X–H + H in a bond of the channel → bare X + H₂, in a cell of charge −1 (X is the site's own atom), at the dangling bonds in a stack of SiO₂ on Si(001)"], "model": "The clean cell has 258 atoms and is 12.2 × 12.2 Å in the plane. It repeats 18 Å of Si and 12 Å of amorphous SiO₂, with no vacuum. In the plane the Si has r²SCAN's lattice constant (a = 5.444 Å). The film is one small, fully bonded network of about 2.3 g/cm³, which stands in for the glass. The channel's atoms with one, two and three bonds to O number 2, 6 and 2 at interface 1, and 4, 5 and 2 at interface 2. The cell is one of 48 networks that were annealed by switching bonds under a model of springs, with six H atoms on chosen sorts of site. The learned potential PET-MAD relaxed the lowest, and r²SCAN chose among eight for a low energy, a clean gap, a small field in the channel and a usual density. The cell was aged until 47 anneals and pushes with PET-MAD proposed nothing that r²SCAN put 0.01 eV lower. r²SCAN then relaxed its atoms and its period. A real interface has many local structures, and this is only one.", "method": "Plane-wave PAW DFT in our DFT code, with waves that fade out about a cutoff of 510 eV and end at 561, the one k-point (¼, ¼, ¼) and 0.01 eV of Gaussian smearing. A model of springs sketched routes for this step, with its possible partners and the sides from which they meet. A learned potential followed those, and proposed 3 routes. The meta-GGA r²SCAN took a single point at each one's top, and relaxed the ends of each, with all atoms free in a fixed lattice. It ran a climbing-image nudged elastic band of five inner images on 1 of them. The screened hybrid HSE06 then relaxed that route's ends and band again. The values in the double range-separated hybrid HISS are single points on HSE06's structures. A charge's periodic images are removed by this study's own solution of Komsa and Pasquarello's model for layered dielectrics. A band edge is the bulk's in the same functional, lined up by the potential in its layer. Every functional's start, top and end were solved with a search for lower electronic states. This is one step at one site of one model, and another mechanism can be lower. The energies have no vibrations, tunnelling or temperature.", "known_errors": "Against 10 measured activation energies of H₂'s reaction with dangling bonds and of the H's loss, with zero-point terms, HSE06 was 0.35 eV off on average (16% of their size). That missed our marks, but beat predicting no change between like cases. The others' mean misses were: HISS 0.36 eV (17%), r²SCAN 0.39 eV (18%). At the Si and Ge of a channel, its barriers counted from H₂ in the gas were on average 0.33 eV too low (21%), and its energies to free an H atom 0.48 eV too high (18%). Some of the measured barriers count from H₂ dissolved in the oxide, which could move that first error by 0.1 eV (6%) either way. Those are all in Si, SiGe, SiC or SiO₂, and no other material's, passivant's or step's energy was checked. This stack's HSE06 barrier for holes from Si into amorphous SiO₂, as a mean over its interfaces, is 0.74 eV (17%) under the median of 4 laboratories' measurements. This stack's HSE06 barrier for electrons from the valence edge of Si into amorphous SiO₂, as a mean over its interfaces, is 0.49 eV (12%) under the median of 2 laboratories' measurements. In 162 cases drawn at random, a wider search from another seed found a top over 0.1 eV lower in r²SCAN for 11, by up to 1.05 eV (65% of its barrier). In 124 cases, VASP's r²SCAN barrier on the same structures differed by 0.01 eV on average (0.9%). A site alone was relaxed once from the clean stack's structure, with no search for lower forms. ", "notes": ["In HSE06 and r²SCAN H260 starts on Si10 alone, and not midway in a bond."], "conventions": "The reaction energy is the end's less the start's. Each is this route's own local minimum, with the reactants or the products side by side, and their lowest form can lie well under it. Atoms keep their numbers in the clean stack, but for added ones and the site's own H, which follow those, and z runs across the layers. Each near atom is given in one periodic image, so a bond may cross the cell's edge. An IAO charge is an atom's charge in our DFT code's intrinsic atomic orbitals. This thin cell's gap is wider than the bulk's, so it can hold a carrier on atoms that it would leave in a thick layer.", "bonds_in_HSE06": {"broken": ["Si1–H259", "Si10–H260"], "formed": ["H259–H260"]}, "barrier_eV": {"HSE06": 0.84, "HISS": 1.02, "r²SCAN": 0.77}, "reverse_barrier_eV": {"HSE06": 0.99, "HISS": 1.1, "r²SCAN": 0.95}, "reaction_energy_eV": {"HSE06": -0.15, "HISS": -0.07, "r²SCAN": -0.18}, "eV over the neutral dangling bond alone, H₂ in the gas and an electron at the conduction edge of Si": {"start": {"HSE06": -0.1, "HISS": -0.15, "r²SCAN": 0.0}, "top": {"HSE06": 0.74, "HISS": 0.87, "r²SCAN": 0.78}, "end": {"HSE06": -0.25, "HISS": -0.23, "r²SCAN": -0.18}}, "agreement_of_the_functionals": {"spread_of_the_barrier": "0.25 eV, or 30% of HSE06's barrier", "all_give_the_reaction_energy_one_sign": true}, "paths": {"HSE06": {"distance_along_it_angstrom": [0.0, 1.31, 2.6, 4.17, 5.49, 7.04, 8.14], "uncorrected_energy_eV": [0.0, 0.84, 0.44, 0.07, -0.09, -0.14, -0.14], "lengths_angstrom": {"Si1–H259": [1.49, 1.8, 2.33, 2.63, 2.85, 2.85, 3.57], "Si10–H260": [1.48, 1.74, 2.56, 3.56, 4.58, 5.46, 4.94], "Si11–H260": [2.87, 2.69, 3.35, 4.23, 5.01, 5.43, 4.77], "H259–H260": [2.4, 0.96, 0.75, 0.74, 0.74, 0.75, 0.75]}}, "r²SCAN": {"distance_along_it_angstrom": [0.0, 1.3, 2.68, 4.08, 5.89, 6.57, 7.74], "uncorrected_energy_eV": [0.0, 0.77, 0.4, 0.05, -0.12, -0.12, -0.17], "lengths_angstrom": {"Si1–H259": [1.49, 1.82, 2.34, 2.64, 2.82, 3.0, 3.6], "Si10–H260": [1.48, 1.76, 2.65, 3.56, 4.86, 4.88, 4.98], "Si11–H260": [2.86, 2.69, 3.41, 4.23, 5.14, 5.1, 4.81], "H259–H260": [2.36, 0.93, 0.75, 0.74, 0.74, 0.74, 0.74]}}}, "hydrogen's_vibrations_in_r²SCAN": {"moving_atoms_with_all_others_held": ["H259", "H260"], "harmonic_modes_per_cm": {"start": [578, 623, 816, 986, 2169, 2201], "top": [291, 601, 900, 1016, 1285, 1721], "end": [167, 226, 284, 342, 369, 4357]}, "note": "The top's unstable mode needs atoms that are held here, so it isn't among these, and the top's zero-point term keeps a mode too many.", "zero_point_energy_to_add_eV": {"barrier": {"H": -0.097, "D": -0.068}, "reverse_barrier": {"H": 0.004, "D": 0.003}, "reaction_energy": {"H": -0.101, "D": -0.071}}}, "rates": {"about": "Estimates as (kT/h) exp(−barrier/kT), with any zero-point term above, and with no entropy or tunnelling. They are for atoms that already lie as at that end, so the supply of a reactant isn't in them. A barrier under 0.15 eV has none, nor has a path with no top between its ends, or an end that is held or that lies over a dip. The isotope ratio is from the harmonic partition functions of the modes above. An error of 0.1 eV is a factor of 18 at 125 °C, and of 6 at 400 °C.", "forward at 125 °C": {"log10_per_second": {"HSE06": 3.5, "HISS": 1.2, "r²SCAN": 4.4}, "spread_in_decades": 3.2, "rate_over_that_with_D_for_every_moving_H": 2.0}, "forward at 400 °C": {"log10_per_second": {"HSE06": 7.6, "HISS": 6.2, "r²SCAN": 8.1}, "spread_in_decades": 1.9, "rate_over_that_with_D_for_every_moving_H": 1.4}, "reverse at 125 °C": {"log10_per_second": {"HSE06": 0.3, "HISS": -1.1, "r²SCAN": 0.8}, "spread_in_decades": 1.9, "rate_over_that_with_D_for_every_moving_H": 1.8}, "reverse at 400 °C": {"log10_per_second": {"HSE06": 5.7, "HISS": 4.9, "r²SCAN": 6.0}, "spread_in_decades": 1.1, "rate_over_that_with_D_for_every_moving_H": 1.6}}, "electrons_in_HSE06": {"gap of Si, eV": 1.13, "start": {"iao_charges": {"H259": -0.07, "H260": -0.19, "Si1": 0.07, "Si10": 0.98, "Si11": -0.1}, "localised orbitals over the valence edge of Si": [{"eV": 0.57, "spin": "both", "filling": 1.0, "largest_shares": {"Si20": 0.2, "Si11": 0.13, "Si10": 0.1, "Si1": 0.05}}]}, "top": {"iao_charges": {"H259": 0.04, "H260": -0.12, "Si1": -0.18, "Si10": 0.98, "Si11": -0.11}, "localised orbitals over the valence edge of Si": [{"eV": 0.03, "spin": "both", "filling": 1.0, "largest_shares": {"Si1": 0.08, "H260": 0.05, "Si13": 0.05, "H259": 0.05}}, {"eV": 0.41, "spin": "both", "filling": 1.0, "largest_shares": {"Si1": 0.19, "Si11": 0.13, "H260": 0.08, "Si20": 0.06}}]}, "end": {"iao_charges": {"H259": -0.01, "H260": 0.0, "Si1": -0.3, "Si10": 1.04, "Si11": -0.09}, "localised orbitals over the valence edge of Si": [{"eV": 0.56, "spin": "both", "filling": 1.0, "largest_shares": {"Si1": 0.4, "Si9": 0.07, "Si13": 0.07}}]}}, "ends_in_HSE06": {"start": [{"atom": "H259", "bonds_angstrom": {"Si1": 1.485}}, {"atom": "H260", "bonds_angstrom": {"Si10": 1.482}}, {"atom": "Si1", "bonds_angstrom": {"H259": 1.485, "Si11": 2.334, "Si13": 2.341, "Si9": 2.422}, "bond_angles_degrees": [104.8, 105.4, 109.8, 109.9, 112.5, 113.9]}, {"atom": "Si10", "bonds_angstrom": {"H260": 1.482, "O184": 1.702, "O210": 1.731, "Si11": 2.32, "Si20": 2.536}}, {"atom": "Si11", "bonds_angstrom": {"Si10": 2.32, "Si29": 2.324, "Si1": 2.334, "Si22": 2.36}, "bond_angles_degrees": [97.4, 100.3, 104.5, 110.4, 119.6, 125.6]}], "end": [{"atom": "H259", "bonds_angstrom": {"H260": 0.746}}, {"atom": "H260", "bonds_angstrom": {"H259": 0.746}}, {"atom": "Si1", "bonds_angstrom": {"Si11": 2.346, "Si13": 2.384, "Si9": 2.451}, "bond_angles_degrees": [93.9, 97.2, 103.4]}, {"atom": "Si10", "bonds_angstrom": {"O184": 1.67, "O210": 1.684, "Si11": 2.29, "Si20": 2.329}, "bond_angles_degrees": [101.1, 106.1, 109.1, 112.2, 113.6, 114.3]}, {"atom": "Si11", "bonds_angstrom": {"Si10": 2.29, "Si29": 2.344, "Si1": 2.346, "Si22": 2.375}, "bond_angles_degrees": [97.9, 106.4, 106.4, 106.5, 107.0, 130.5]}]}, "near_atoms_in_HSE06_angstrom": {"start": {"H260": [-0.01, 0.28, -0.2], "H259": [-0.13, -2.11, -0.03], "Si10": [-0.55, 1.2, 0.83], "O184": [-2.11, 1.18, 0.16], "O210": [0.75, 2.31, 0.63], "O190": [1.52, -0.24, -1.84], "Si1": [-0.52, -2.34, 1.38], "Si11": [-0.38, -0.33, 2.57], "O218": [-0.24, 1.72, -2.67], "Si150": [1.2, 1.0, -2.84], "Si173": [2.56, -1.44, -1.48], "O178": [3.17, -1.22, 0.0], "Si144": [-3.53, 0.79, -0.47], "Si2": [2.27, 2.78, 0.99], "O227": [1.79, -2.88, -1.62], "O206": [-3.43, -0.49, -1.51], "Si22": [1.48, 0.4, 3.82], "Si20": [-1.43, 3.0, 2.39], "Si9": [-2.86, -2.96, 1.49], "O135": [-1.93, 3.85, 1.07], "Si13": [0.86, -3.84, 2.53], "Si29": [-2.21, -0.69, 3.97], "O214": [-0.02, -2.01, -4.58], "O188": [-3.55, -3.55, 0.11], "Si171": [1.61, -4.5, -1.77], "Si161": [-4.37, -1.33, -2.52], "O234": [1.35, -5.22, -0.34], "O248": [-3.7, -1.33, -3.99], "O233": [0.36, -5.12, -2.65], "O187": [-4.68, -2.84, -2.05], "Si30": [-0.85, -4.5, 4.01], "Si146": [-1.1, -2.87, -5.43], "O244": [-1.97, -3.85, -4.5]}, "top, those over 0.1 Å from the start": {"H260": [0.0, 0.0, 0.0], "H259": [-0.1, -0.95, 0.08], "Si10": [-0.61, 1.26, 1.04], "O184": [-2.01, 1.13, 0.1], "O210": [0.74, 2.19, 0.56], "Si1": [-0.49, -2.29, 1.21], "Si11": [-0.39, -0.44, 2.63]}, "end, those over 0.1 Å from the start": {"H260": [-1.36, -2.53, -1.7], "H259": [-1.59, -2.9, -2.3], "Si10": [-0.7, 1.4, 1.22], "O184": [-1.87, 1.07, 0.09], "O210": [0.71, 2.08, 0.59], "O190": [1.44, -0.19, -1.69], "Si1": [-0.41, -2.31, 1.02], "Si11": [-0.32, -0.48, 2.48], "Si144": [-3.4, 0.79, -0.44], "Si2": [2.2, 2.7, 0.98], "Si20": [-1.51, 3.17, 2.5], "Si9": [-2.74, -2.92, 1.45], "Si13": [0.82, -3.74, 2.48]}}, "run_times": ["r²SCAN relaxation in our DFT code (258 atoms): 66 s on 16 vCPUs (AMD EPYC).", "r²SCAN single point with a search for lower states in our DFT code, 2 runs (257 to 258 atoms): 119 to 147 s each on 16 vCPUs (AMD EPYC).", "sketches of the reaction's routes from a model of springs, 2 runs: 4 s each on 2 vCPUs (AMD EPYC).", "searches for saddles and their ends with a learned potential, and not DFT, 2 runs (259 atoms): 57 to 62 s each on one shared H100.", "r²SCAN single point in our DFT code, 9 runs (259 atoms): 33 to 137 s each on 16 vCPUs (AMD EPYC, AMD EPYC 9755, Intel Xeon).", "r²SCAN relaxation of a reaction's end in our DFT code, 9 runs (257 to 259 atoms): 92 to 296 s each on 16 vCPUs (AMD EPYC, Intel Xeon).", "r²SCAN relaxation of a reaction's end in our DFT code, 6 runs (259 atoms): 10 to 16 s each on one H100.", "r²SCAN elastic band in our DFT code, 2 runs (259 atoms): 48 to 58 s each on one H100.", "r²SCAN single point with a search for lower states in our DFT code, 3 runs (259 atoms): 11 to 12 s each on one H100.", "HSE06 relaxation in our DFT code (258 atoms): 20 s on one H100.", "HSE06 single point with a search for lower states in our DFT code, 2 runs (257 to 258 atoms): 31 to 34 s each on one H200.", "HSE06 relaxation of a reaction's end in our DFT code, 2 runs (259 atoms): 15 to 23 s each on one H100.", "HSE06 elastic band in our DFT code (259 atoms): 115 s on one H100.", "HSE06 single point with a search for lower states in our DFT code, 3 runs (259 atoms): 34 to 35 s each on one H100.", "HSE06 relaxation of a reaction's end in our DFT code (257 atoms): 19 s on one H200.", "HISS single point with a search for lower states in our DFT code, 4 runs (257 to 259 atoms): 49 to 80 s each on one H100.", "HISS single point with a search for lower states in our DFT code (258 atoms): 60 s on one H200.", "r²SCAN displacements of hydrogen in our DFT code, 3 runs (259 atoms): 484 to 566 s each on 16 vCPUs (AMD EPYC 9755).", "search of the reaction's routes with the learned potential PET-MAD (259 atoms): 895 s on 16 vCPUs (AMD EPYC)."]}